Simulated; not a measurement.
{"formula": "Mg2I3Cl", "space_group": "C2/m", "property": "one free layer's structure and bands, and the energy to peel it off the crystal", "method": {"name": "r²SCAN+rVV10, with HSE06 for the gap that is marked so", "program": "dft", "known_error": "In our tests its exfoliation energies lay within the wide scatter of measurements for three crystals and 35% under the one measurement for a fourth, the gaps of 11 monolayers were on average a fifth narrower than tunnelling spectra give on a substrate (which itself narrows them), and the ionisation energies of three dichalcogenides were within 0.15 eV of the usual values on a substrate, so that with the narrow gaps their affinities came out 0.4 to 0.6 eV too large, while wide-gap BN's ionisation energy was 1.5 eV too small. Those tests were all without HSE06."}, "notes": ["X lies along the layer's a, and Y along its b.", "The layer's other figures leave out spin–orbit coupling.", "The shortest contact between the crystal's layers is I–I.", "The layer was relaxed with about 14 Å of vacuum between its images, keeping its symmetry, and wasn't tested for distortions or unstable vibrations. Its cell is converged to about 0.3% by its stress, with any steps made between relaxations in fixed cells.", "The space group and the ground state are the bulk crystal's, as are the sizes of the errors in the later notes, though their warnings about the method hold for the layer too.", "The remaining notes are on the crystal's structure and ground state.", "The gap of a halide in r²SCAN+rVV10 is typically 25 to 35% too narrow, by our tests.", "With spin–orbit coupling a gap in r²SCAN+rVV10 is usually too narrow, so it needn't be nearer the real one than the gap without."], "caution": "Some of these results are doubtful; see the notes after them.", "values": {"exfoliation_energy_meV_per_Å2": 9.4, "exfoliation_energy_meV_per_atom": 44, "exfoliation_energy_from_a_better_stacking_meV_per_Å2": 9.7, "layer_band_gap_eV": 4.43, "layer_gap_is_direct": null, "layer_least_direct_gap_eV": 4.44, "layer_least_direct_gap_at": "Γ", "layer_band_gap_hse06_eV": 4.81, "layer_band_gap_with_spin_orbit_eV": 4.25, "layer_ionisation_energy_eV": 6.64, "layer_electron_affinity_eV": 2.21, "layer_magnetic_order": "none", "layer_thickness_between_outermost_nuclei_Å": 4.01, "layer_strain_when_freed_percent": {"least": -0.4, "greatest": 0.1}, "layer_spacing_in_the_crystal_Å": 7.03, "shortest_contact_between_layers_Å": 4.14}, "structure": {"free_layer": {"layer_group_in_its_standard_setting": "p2_1/m11", "cell": {"a": 4.053, "b": 13.723, "gamma": 90.0}, "columns": ["element", "x", "y", "height_Å"], "atoms": [["Mg", 0.75, 0.1276, -0.21], ["Mg", 0.25, 0.37, -0.209], ["Mg", 0.75, 0.63, 0.209], ["Mg", 0.25, 0.8724, 0.21], ["I", 0.75, 0.2934, -2.006], ["I", 0.25, 0.0238, -1.784], ["I", 0.25, 0.5574, -1.608], ["I", 0.75, 0.4426, 1.608], ["I", 0.75, 0.9762, 1.784], ["I", 0.25, 0.7066, 2.006], ["Cl", 0.75, 0.792, -0.947], ["Cl", 0.25, 0.208, 0.947]], "relaxed_in": "r²SCAN+rVV10"}, "bulk_crystal": {"cell": {"a": 17.964, "b": 4.05, "c": 13.782, "beta": 128.47}, "sites": [["Mg", "4i", 0.2434, 0, 0.1232], ["Mg", "4i", 0.2558, 0, 0.6351], ["I", "4i", 0.1179, 0, 0.1858], ["I", "4i", 0.3688, 0, 0.5434], ["I", "4i", 0.3741, 0, 0.0716], ["Cl", "4i", 0.1724, 0, 0.7294]], "relaxed_in": "r²SCAN+rVV10", "starting_structure": "a calculated one from the Alexandria database"}}, "ground_state": {"method": "r²SCAN+rVV10", "program": "dft", "energy_above_hull_meV_per_atom": 28, "magnetic_order": "none"}, "notes_on_the_results": {"notes": ["By an estimate from runs of rigid layers, the crystal would gain 0.4 meV/Å² by sliding its layers to another stacking.", "The layer's gap comes out indirect, with its valence top at Y and its conduction bottom at Γ, but by under 0.1 eV, too little for the method to settle.", "In HSE06, by the DFT code, at the same positions and without spin–orbit coupling, the layer's gap is 4.81 eV, direct or nearly so. The crystal's gap in HSE06 is 4.46 eV.", "In the DFT code's r²SCAN+rVV10, the layer's gap is 4.25 eV with spin–orbit coupling and 4.43 eV without."]}, "run_times": {"this_property": ["r²SCAN+rVV10 single point, 13 runs (12 atoms): from 12 s to 46 s (both of those: 48 k-points) on 4 vCPUs (Intel Xeon), summing to 5.9 min.", "r²SCAN+rVV10 single point (12 atoms, 48 k-points): 11 s on 16 vCPUs (Intel Xeon).", "r²SCAN+rVV10 relaxation in a fixed cell, 4 runs (12 atoms, 12 k-points, cell with vacuum): from 10 s to 25 s (both of those: 4 steps) on 16 vCPUs (Intel Xeon), summing to 70 s.", "r²SCAN+rVV10 single point with band energies, 4 runs (12 atoms, cell with vacuum): from 17 s (10 k-points, bands at 42 k-points) to 40 s (12 k-points, bands at 53 k-points) on 16 vCPUs (Intel Xeon), summing to 1.9 min.", "HSE06 single point with band energies (12 atoms, 6 k-points, bands at 4 k-points, cell with vacuum): 40 s on 32 vCPUs (Intel Xeon).", "HSE06 single point with band energies (12 atoms, 24 k-points, bands at 2 k-points): 23 s on 16 vCPUs (Intel Xeon).", "r²SCAN+rVV10+SOC single point with band energies, 2 runs (12 atoms, 8 k-points, cell with vacuum): 32 s (with a search for the band edges over many further k-points) and 35 s (bands at 11 k-points) on 16 vCPUs (Intel Xeon).", "Together these used 2.0 vCPU-hours."]}}